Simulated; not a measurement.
{"formula": "Zr2NbRu3", "space_group": "Cmmm", "property": "orbital make-up of the electronic states", "method": {"name": "r²SCAN, with Löwdin's projections of the states", "program": "our DFT code", "known_error": "In our tests on 61 crystals, our DFT code and VASP agreed within 0.05 eV on a centre and 1 point on a share nine times in ten, but another choice of orbitals often changes a share by 10 to 60% of itself, and typically moves a centre by 0.1 eV, or by 0.3 for an early metal's d and 0.7 for a metal's p."}, "notes": ["Our DFT code projects the states on free atoms' orbitals, made orthogonal by Löwdin's method, and our own script averages over energy, so counts and shares are approximate.", "A shell's centre is the mean energy of the middle 80% of its filled states, over all its element's atoms, and its marks are the means around their 10% and 90% points. Its count includes its share of the bonds, so a formally empty shell has one too.", "Energies are from the Fermi level, and states are counted down to −12 eV, or −17 for Zr 4d and Nb 4d. A shell may have gaps between its marks, so its centre is a mean and needn't be a level. Weight in a distant band can pull a mark far out, and the centre too.", "Densities of states are of both spins, and are converged to about 5%, except beside narrow peaks and in dips. Those at the Fermi level are averaged over about 0.1 eV, so beside a steep edge they take in its tail.", "The rest of the states lies in shells that aren't named, such as most elements' outer s, or in no orbital, as between the atoms. Most metals' empty p shells aren't projected on, so their neighbours' counts and shares take in part of that weight."], "values": {"filled_shells": {"Zr 4d": {"electrons_per_atom": 2.9, "centre_eV": -3.28, "lower_mark_eV": -4.9, "upper_mark_eV": -1.2}, "Nb 4d": {"electrons_per_atom": 4.0, "centre_eV": -3.4, "lower_mark_eV": -5.0, "upper_mark_eV": -1.0}, "Ru 4d": {"electrons_per_atom": 7.3, "centre_eV": -3.23, "lower_mark_eV": -4.7, "upper_mark_eV": -1.7}}, "states_at_the_fermi_level_per_eV_per_atom": 0.61, "mean_states_per_eV_per_atom_in_ranges_from_the_fermi_level": {"−1.5 to 0 eV": 0.33, "−0.3 to 0 eV": 0.38, "0 to 0.3 eV": 1.03, "0 to 1.5 eV": 1.35}, "shares_at_the_fermi_level_percent": {"Ru 4d": 54, "Nb 4d": 23, "Zr 4d": 17, "the rest": 6}, "states_at_the_fermi_level_per_eV_per_atom_of_its_element": {"Zr 4d": 0.31, "Nb 4d": 0.85, "Ru 4d": 0.67}}, "structure": {"cell": {"a": 4.568, "b": 13.665, "c": 3.22}, "sites": [["Zr", "4i", 0, 0.335, 0], ["Nb", "2a", 0, 0, 0], ["Ru", "2c", 0.5, 0, 0.5], ["Ru", "4j", 0, 0.1626, 0.5]], "relaxed_in": "r²SCAN", "starting_structure": "a calculated one from the Alexandria database"}, "ground_state": {"method": "r²SCAN", "program": "our DFT code", "energy_above_hull_meV_per_atom": 38, "magnetic_order": "none"}, "notes_on_the_results": {"notes": ["Within 1.5 eV of the Fermi level the density of states, per eV and atom and averaged over about 0.1 eV, is highest (1.62) at +0.50 eV. Within 1.5 eV of the Fermi level it is lowest (0.27) at −0.60 eV."]}, "run_times": {"this_property": ["Our DFT code, r²SCAN single point with density of states (6 atoms, 704 k-points, 4,500-point k-mesh for the density of states): 20 s on 16 vCPUs (AMD EPYC)."]}}